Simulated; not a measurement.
{"formula": "PbTe5O11", "space_group": "C2/c", "property": "electric field gradients and quadrupole couplings", "method": {"name": "r²SCAN", "program": "dft", "known_error": "In our tests on 74 crystals, 83 quadrupole couplings of various elements lay typically 10% from the measured ones, and within 25% four times in five, though small ones can be far off."}, "notes": ["The gradients are for atoms at rest. Vzz is the tensor's principal value of largest size. A coupling is the size of eQVzz/h, for the isotope's tabulated quadrupole moment Q (Stone, IAEA, INDC(NDS)-0833, 2021). A site's number counts its element's sites in the structure's order.", "Spin–orbit coupling is left out, which can move the gradients at and beside Pb and Te. In our tests it moved some heavy elements' by next to nothing, and Bi's in Bi₂Se₃ by over half.", "We haven't compared a gradient at Pb with measurement, so the known error doesn't cover it.", "The remaining notes are on the crystal's structure and ground state.", "The gap in r²SCAN is typically 20 to 30% too narrow, by our tests.", "With spin–orbit coupling a gap in r²SCAN is usually too narrow, so it needn't be nearer the real one than the gap without."], "caution": "Some of these results are doubtful; see the notes after them.", "structure": {"cell": {"a": 19.121, "b": 4.482, "c": 25.889, "beta": 97.9}, "sites": [["Pb", "8f", 0.2466, 0.1361, 0.1834], ["Te", "8f", 0.0752, 0.4194, 0.9553], ["Te", "8f", 0.0906, 0.0802, 0.5774], ["Te", "8f", 0.091, 0.2375, 0.3236], ["Te", "8f", 0.0918, 0.2549, 0.7147], ["Te", "8f", 0.2424, 0.344, 0.5595], ["O", "8f", 0.01, 0.3187, 0.5936], ["O", "8f", 0.0392, 0.2395, 0.4813], ["O", "8f", 0.0835, 0.1319, 0.2432], ["O", "8f", 0.0899, 0.3681, 0.7955], ["O", "8f", 0.1103, 0.0029, 0.1506], ["O", "8f", 0.1161, 0.4341, 0.3973], ["O", "8f", 0.1435, 0.4461, 0.5797], ["O", "8f", 0.1878, 0.1787, 0.3289], ["O", "8f", 0.1898, 0.3028, 0.7262], ["O", "8f", 0.1922, 0.372, 0.4895], ["O", "8f", 0.2131, 0.0359, 0.0783]], "relaxed_in": "r²SCAN", "starting_structure": "a calculated one from the Materials Project"}, "values": {"sites": {"Pb": {"Vzz_1e21_V_per_m2": 12.0, "asymmetry": 0.44}, "Te1": {"Vzz_1e21_V_per_m2": -53.8, "asymmetry": 0.5}, "Te2": {"Vzz_1e21_V_per_m2": -47.5, "asymmetry": 0.24}, "Te3": {"Vzz_1e21_V_per_m2": -54.8, "asymmetry": 0.42}, "Te4": {"Vzz_1e21_V_per_m2": -53.4, "asymmetry": 0.51}, "Te5": {"Vzz_1e21_V_per_m2": -53.6, "asymmetry": 0.46}, "O1": {"Vzz_1e21_V_per_m2": 11.0, "asymmetry": 0.69, "Vzz_axis": "at 25° to its shortest bond (to Te)", "isotope": "17O", "quadrupole_coupling_size_MHz": 6.84, "highest_NQR_line_MHz": 1.9}, "O2": {"Vzz_1e21_V_per_m2": 11.0, "asymmetry": 0.22, "Vzz_axis": "towards a neighbouring Te", "isotope": "17O", "quadrupole_coupling_size_MHz": 6.82, "highest_NQR_line_MHz": 2.03}, "O3": {"Vzz_1e21_V_per_m2": 11.5, "asymmetry": 0.42, "Vzz_axis": "at 13° to its shortest bond (to Te)", "isotope": "17O", "quadrupole_coupling_size_MHz": 7.1, "highest_NQR_line_MHz": 2.06}, "O4": {"Vzz_1e21_V_per_m2": 11.0, "asymmetry": 0.38, "Vzz_axis": "at 15° to its shortest bond (to Te)", "isotope": "17O", "quadrupole_coupling_size_MHz": 6.83, "highest_NQR_line_MHz": 2.0}, "O5": {"Vzz_1e21_V_per_m2": 11.1, "asymmetry": 0.45, "Vzz_axis": "at 18° to its shortest bond (to Te)", "isotope": "17O", "quadrupole_coupling_size_MHz": 6.87, "highest_NQR_line_MHz": 1.99}, "O6": {"Vzz_1e21_V_per_m2": 12.8, "asymmetry": 0.15, "Vzz_axis": "at 12° to its shortest bond (to Te)", "isotope": "17O", "quadrupole_coupling_size_MHz": 7.9, "highest_NQR_line_MHz": 2.36}, "O7": {"Vzz_1e21_V_per_m2": 10.9, "asymmetry": 0.69, "Vzz_axis": "at 21° to its shortest bond (to Te)", "isotope": "17O", "quadrupole_coupling_size_MHz": 6.75, "highest_NQR_line_MHz": 1.88}, "O8": {"Vzz_1e21_V_per_m2": 11.6, "asymmetry": 0.53, "Vzz_axis": "along a (towards a neighbouring Te)", "isotope": "17O", "quadrupole_coupling_size_MHz": 7.21, "highest_NQR_line_MHz": 2.06}, "O9": {"Vzz_1e21_V_per_m2": 10.9, "asymmetry": 0.14, "Vzz_axis": "towards a neighbouring Te", "isotope": "17O", "quadrupole_coupling_size_MHz": 6.75, "highest_NQR_line_MHz": 2.02}, "O10": {"Vzz_1e21_V_per_m2": 9.42, "asymmetry": 0.92, "Vzz_axis": "at 16° to its shortest bond (to Te)", "isotope": "17O", "quadrupole_coupling_size_MHz": 5.83, "highest_NQR_line_MHz": 1.56}, "O11": {"Vzz_1e21_V_per_m2": 10.5, "asymmetry": 0.32, "Vzz_axis": "towards a neighbouring Te", "isotope": "17O", "quadrupole_coupling_size_MHz": 6.5, "highest_NQR_line_MHz": 1.91}}}, "ground_state": {"method": "r²SCAN", "program": "dft", "energy_above_hull_meV_per_atom": 1, "magnetic_order": "none"}, "notes_on_the_results": {"notes": ["By Löwdin's projections, O3's p orbital along the axis of Vzz holds 1.46 electrons, and the two across it 1.80 each on average; O6's p orbital along the axis of Vzz holds 1.44 electrons, and the two across it 1.82 each on average; O8's p orbital along the axis of Vzz holds 1.45 electrons, and the two across it 1.78 each on average. These counts move charge from anions to cations, so they compare only between sites with like neighbours, and to about 0.03 electron. In our tests such counts followed large changes of a gradient, but not always those of about 10%.", "Where the asymmetry is near 1, Vzz's sign and axis say little.", "The remaining notes are on the crystal's structure and ground state.", "The ground state's band edges weren't searched for again with spin–orbit coupling, so its gap with that may be too wide."]}, "run_times": {"this_property": ["r²SCAN single point with electric field gradients (68 atoms, 40 k-points): 60 s on 16 vCPUs (Intel Xeon).", "r²SCAN single point (68 atoms, 40 k-points): 94 s on 16 vCPUs (Intel Xeon).", "Together these used 41 vCPU-minutes."]}}